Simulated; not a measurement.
{"formula": "Sr3Cu2Ga9", "space_group": "Immm", "property": "relaxed structure and formation energy", "method": {"name": "r²SCAN", "program": "dft", "known_error": "On alloys and other crystals with few anions or none in our tests, it missed measured formation enthalpies by 0.05 eV per atom and volumes by 1.5% on average. Its competing phases and elements may have used any of our builds. Put on one zero, their energies agreed within 0.13 meV per atom in nine of ten, but about one magnetic run in fifty ended in another state."}, "notes": ["A learned potential took the relaxation's first steps, and DFT finished it. No distortion of lower symmetry was looked for, except any that an order of spins or orbitals brings, so the crystal may be unstable against one.", "The hull is built from a list of measured and predicted phases of these elements, in the same method. Most of those were relaxed by a learned potential and then loosely by DFT, which in a few left the potential's cell as it was.", "In our tests the cohesive energies of 22 transition metals missed by 0.4 eV per atom on average, and a compound carries its elements' errors in proportion.", "The states at the Fermi level are averaged over about 0.1 eV.", "A label such as Sr1 counts that element's sites, in the structure's order.", "The formation energy is relative to fcc Sr (ferromagnetic in r²SCAN, unlike the real metal; the moments lower that metal by about 8 meV per Sr atom), fcc Cu and α-Ga.", "Our list of phases has no other structure of this formula, so none was compared."], "structure": {"cell": {"a": 4.394, "b": 9.81, "c": 12.847}, "sites": [["Sr", "2a", 0, 0, 0], ["Sr", "4i", 0, 0, 0.3077], ["Cu", "4h", 0, 0.2102, 0.5], ["Ga", "2d", 0.5, 0, 0.5], ["Ga", "8l", 0, 0.2793, 0.1367], ["Ga", "8l", 0, 0.3625, 0.341]], "relaxed_in": "r²SCAN", "before_relaxation": {"source": "a calculated one from the Alexandria database", "space_group": "Immm", "cell": {"a": 4.459, "b": 9.954, "c": 12.94}, "sites": [["Sr", "2a", 0, 0, 0], ["Sr", "4i", 0, 0, 0.3092], ["Cu", "4h", 0, 0.2131, 0.5], ["Ga", "2d", 0.5, 0, 0.5], ["Ga", "8l", 0, 0.2789, 0.1357], ["Ga", "8l", 0, 0.3638, 0.3397]]}}, "values": {"formation_energy_eV_per_atom": -0.383, "energy_above_hull_meV_per_atom": 75, "cohesive_energy_eV_per_atom": 3.15, "band_gap_eV": 0.0, "states_at_fermi_level_per_eV_per_atom": 0.27, "unenhanced_sommerfeld_coefficient_mJ_per_K2_per_mol_of_atoms": 0.64, "density_g_per_cm3": 6.1, "volume_Å3_per_atom": 19.78, "magnetic_order": "none", "dimensions_of_bonding": 3, "is_polar": false, "nearest_neighbours_Å": {"Cu–Ga": 2.53, "Ga–Ga": 2.62, "Sr–Ga": 3.17}, "neighbours": {"Sr1": "12 Ga (4 at 3.25 and 8 at 3.29 Å), 4 Cu at 3.59 Å and 2 Sr at 3.95 Å", "Sr2": "14 Ga at 3.17 to 3.58 Å, 2 Cu at 3.22 Å and 1 Sr at 3.95 Å", "Cu": "8 Ga (2 at 2.53, 4 at 2.81 and 2 at 3.01 Å) and 4 Sr (2 at 3.22 and 2 at 3.59 Å)", "Ga1": "4 Ga at 2.79 Å, 4 Cu at 3.01 Å and 4 Sr at 3.31 Å [cuboctahedron]", "Ga2": "4 Ga (2 at 2.62, 1 at 2.75 and 1 at 2.79 Å), 2 Cu at 2.81 Å and 4 Sr (2 at 3.17, 1 at 3.25 and 1 at 3.51 Å)", "Ga3": "1 Cu at 2.53 Å, 4 Ga (2 at 2.62, 1 at 2.70 and 1 at 2.75 Å) and 5 Sr (2 at 3.21, 2 at 3.29 and 1 at 3.58 Å)"}, "lowest_mixture_of_other_formulas": [{"formula": "SrCu2Ga3", "space_group": "Cmcm", "share_of_atoms": 0.429, "formation_energy_eV_per_atom": -0.37, "structure_is_from": "OQMD"}, {"formula": "SrGa4", "space_group": "I4/mmm", "share_of_atoms": 0.357, "formation_energy_eV_per_atom": -0.479, "structure_is_from": "the Materials Project"}, {"formula": "SrGa2", "space_group": "P6/mmm", "share_of_atoms": 0.214, "formation_energy_eV_per_atom": -0.602, "structure_is_from": "the Materials Project"}], "energy_above_that_mixture_meV_per_atom": 75}, "notes_on_the_results": {"notes": ["No moments survive from a start with parallel spins."]}, "run_times": {"relaxation_and_ground_state": ["The learned potential PET-MAD, first guess at the structure, which DFT may not use (14 atoms): 9 s on 4 vCPUs (AMD EPYC).", "r²SCAN single point, 2 runs (14 atoms): 11 s (135 k-points, light settings) and 12 s (40 k-points, spin-polarised) on 4 vCPUs (AMD EPYC).", "r²SCAN single point, 2 runs (14 atoms): 9 s (135 k-points, spin-polarised, light settings) and 13 s (324 k-points) on 16 vCPUs (AMD EPYC).", "r²SCAN relaxation (14 atoms, 135 k-points, 8 steps): 17 s on 16 vCPUs (AMD EPYC).", "r²SCAN single point with band energies (14 atoms, 160 k-points, bands at 135 k-points): 23 s on 16 vCPUs (AMD EPYC).", "Together these used 19 vCPU-minutes."]}}